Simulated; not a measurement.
{"formula": "Rb3Ba2UO6", "space_group": "C2/m", "property": "refractive index and optical absorption", "method": {"name": "r²SCAN+U by independent particles, moved to HSE06's gap, without excitons, local fields, phonons or spin–orbit coupling", "program": "dft", "known_error": "We have no test on magnets, and in our tests on 54 other crystals with direct gaps over 1.2 eV, it missed the refractive index measured below the gap by 3% on average."}, "notes": ["In a magnet one shift for all transitions is crude, and those within an ion's own shell, which colour many such crystals, are missing. With uranium, spin–orbit coupling could lower the edge by anything from almost nothing to about 1.2 eV, and no value from this spectrum is corrected for that. If p, d or f levels of uranium form a band edge, spin–orbit coupling mixes them, which can brighten a weak or forbidden transition, though not one that parity forbids, and can shrink the spread between polarisations. r²SCAN+U misplaces the f levels of uranium, so the transitions from or to them are unreliable.", "Spin–orbit coupling, which is left out, splits a partly filled f shell, and may change the gap and this spectrum markedly.", "The onsets share the error of HSE06's gap. We have no test on such magnets, and in our tests on four magnetic dioxides of actinides HSE06 missed the measured gap by 0.3 eV on average.", "The remaining notes are on the crystal's structure and ground state.", "The ground state's moments on uranium are the spins alone, without the orbital moments that spin–orbit coupling brings. The real moments on uranium, and their order, may be quite different, or they may vanish.", "In our tests on UO₂, CeO₂ and CeF₃, the gap in r²SCAN+U was about 1 to 3 eV too narrow (against the measured gaps in Chen and Kaltsoyannis, J. Phys. Chem. C 126, 11426, 2022; Lukens et al., Chemical Science, 2023; and Itoh et al., Journal of Luminescence, 2009).", "With spin–orbit coupling a gap in r²SCAN+U is usually too narrow, so it needn't be nearer the real one than the gap without.", "r²SCAN+U can choose the wrong magnetic order, or give one to a crystal that really has none."], "caution": "Some of these results are doubtful; see the notes after them.", "values": {"refractive_index_at_long_wavelengths": 1.84, "electronic_permittivity": 3.39, "refractive_index_at_589_nm": 1.88, "refractive_index_at_589_nm_by_polarisation": {"perpendicular to the ab plane": 1.84, "along a": 1.89, "along b": 1.9}, "birefringence_at_long_wavelengths": 0.052, "birefringence_at_589_nm": 0.058, "abbe_number": 33, "onset_of_direct_absorption_at_1_per_μm_eV": 3.81, "onset_above_band_gap_eV": 0.57, "onset_of_direct_absorption_at_10_per_μm_eV": 5.31, "direct_absorption_at_589_nm_per_μm": 0, "efficiency_of_an_ideal_solar_cell_0.5_μm_thick_by_direct_absorption_percent": 0.5}, "structure": {"cell": {"a": 6.618, "b": 11.459, "c": 6.842, "beta": 108.88}, "sites": [["Rb", "2a", 0, 0, 0], ["Rb", "4g", 0, 0.3361, 0], ["Ba", "4h", 0, 0.1668, 0.5], ["U", "2d", 0, 0.5, 0.5], ["O", "4i", 0.2861, 0, 0.6866], ["O", "8j", 0.2003, 0.362, 0.6869]], "relaxed_in": "r²SCAN+U (U = 1 eV on uranium)", "starting_structure": "a calculated one from the Alexandria database"}, "ground_state": {"method": "r²SCAN+U", "program": "dft", "energy_above_hull_meV_per_atom": 0, "magnetic_order": "ferromagnetic", "kind_of_order_is_decided_in_this_method": false}, "notes_on_the_results": {"notes": ["Every transition is moved up by 0.93 eV, which makes the least direct gap 3.25 eV, as in HSE06. That is also its band gap.", "The transition across r²SCAN+U's least direct gap, at Γ, is forbidden or nearly so: its Kane energy 2|p|²/m is under 0.01 eV. The first transition at that point whose mean Kane energy is 1 eV or more lies 2.29 eV higher.", "Direct absorption that is under 1 per μm, but can still matter in a thick piece, begins at the least direct gap of 3.25 eV.", "Some polarisation reaches 1 per μm at 3.78 eV, but from 3.90 to 4.77 eV none does, and only at 4.94 eV do they all. The first polarisation lies at 3° from a and the last perpendicular to the ab plane, 89° apart. In between, the strongest absorption falls back to 0.15 per μm, at 4.09 eV.", "Up to 10 eV, the mean ε₂, smoothed by 0.1 eV, has peaks of 2.8 at 5.8 eV, 3.3 at 6.9 eV and 3.3 at 7.5 eV.", "A weaker band lies below the main absorption, and the onset at 1 per μm may be either's.", "The remaining notes are on the crystal's structure and ground state.", "The magnetic order is undecided, since the lowest states are too close to rank with confidence."]}, "run_times": {"this_property": ["HSE06 single point with band energies, 2 runs (12 atoms, 30 k-points, bands at 4 k-points, spin-polarised): 2.1 to 2.7 min each on 16 vCPUs (Intel Xeon).", "PBEsol+U single point, 2 runs (12 atoms, 18 k-points, spin-polarised): 13 to 20 s each on 4 vCPUs (Intel Xeon).", "PBEsol+U search for the lowest filling of the orbitals (12 atoms, 18 k-points, spin-polarised, light settings): 84 s on 4 vCPUs (Intel Xeon).", "r²SCAN+U single point with independent-particle optics, 2 runs (12 atoms, 192 k-points, spin-polarised): 27 s (1 k-point for the optics, 42 empty bands) and 14 min (70 empty bands, k·p interpolation between the k-points) on 16 vCPUs.", "Together these used 5.3 vCPU-hours."]}}